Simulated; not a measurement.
{"formula": "C11H10N2O2", "space_group": "Cc", "property": "refractive index and optical absorption", "method": {"name": "r²SCAN+rVV10 by independent particles, moved to HSE06's gap, without excitons, local fields, phonons or spin–orbit coupling", "program": "dft", "known_error": "In our tests on three crystals of molecules or rare-gas atoms the refractive index was 6 to 9% too high, partly because their relaxed cells are denser than the measured ones."}, "notes": ["Local fields, which are strong in a molecule or a molecular ion, would lower the index most along its bonds, and can halve the birefringence, though they hardly changed a carbonate's.", "The onsets rest on HSE06's gap, which is too narrow in such crystals, and leave out excitons, which lower a real edge and so take back much of that error, or reverse it. In our two tests, that gap lay 0.3 and 0.4 eV above the measured edge of absorption.", "Coordinates of k are in the reciprocal axes of the conventional cell.", "The remaining notes are on the crystal's structure and ground state.", "In a crystal of molecules, the gap in r²SCAN+rVV10 was typically 35 to 45% narrower than by G₀W₀ in our tests."], "structure": {"cell": {"a": 8.408, "b": 18.766, "c": 6.94, "beta": 121.6}, "sites": [["C", "4a", 0, 0.0278, 0], ["C", "4a", -0.0133, 0.2083, 0.3874], ["C", "4a", 0.147, 0.4785, 0.3865], ["C", "4a", 0.2524, 0.4605, 0.9226], ["C", "4a", 0.2359, 0.4142, 0.4102], ["C", "4a", 0.2732, 0.0933, 0.1162], ["C", "4a", 0.3081, 0.1246, 0.9621], ["C", "4a", 0.3326, 0.123, 0.3265], ["C", "4a", 0.4021, 0.1899, 0.0177], ["C", "4a", 0.4263, 0.1877, 0.3785], ["C", "4a", 0.4607, 0.222, 0.226], ["H", "4a", -0.0192, 0.1922, 0.2333], ["H", "4a", 0.0307, 0.2269, 0.7706], ["H", "4a", 0.0034, 0.4812, 0.3426], ["H", "4a", 0.1297, 0.2034, 0.5307], ["H", "4a", 0.1923, 0.4078, 0.9057], ["H", "4a", 0.1635, 0.3638, 0.384], ["H", "4a", 0.2547, 0.1006, 0.7973], ["H", "4a", 0.302, 0.0964, 0.442], ["H", "4a", 0.3943, 0.3253, 0.9143], ["H", "4a", 0.4729, 0.2123, 0.5406], ["O", "4a", 0.1814, 0.0278, 0.0597], ["O", "4a", 0.4262, 0.219, 0.8557], ["N", "4a", 0.4306, 0.4627, 0.9804], ["N", "4a", 0.4137, 0.4102, 0.4662]], "relaxed_in": "r²SCAN+rVV10", "starting_structure": "a measured one from the Crystallography Open Database"}, "values": {"refractive_index_at_long_wavelengths": 1.74, "electronic_permittivity": 3.04, "refractive_index_at_589_nm": 1.78, "refractive_index_at_589_nm_by_polarisation": {"at 45° from c": 1.7, "at 13° from a": 1.8, "along b": 1.85}, "birefringence_at_long_wavelengths": 0.132, "birefringence_at_589_nm": 0.146, "abbe_number": 25, "onset_of_direct_absorption_at_1_per_μm_eV": 4.24, "onset_above_band_gap_eV": 0.06, "onset_of_direct_absorption_at_10_per_μm_eV": 5.17, "direct_absorption_at_589_nm_per_μm": 0, "efficiency_of_an_ideal_solar_cell_0.5_μm_thick_by_direct_absorption_percent": 0.0}, "ground_state": {"method": "r²SCAN+rVV10", "program": "dft", "energy_above_hull_meV_per_atom": 258, "magnetic_order": "none"}, "notes_on_the_results": {"notes": ["Every transition is moved up by 0.95 eV, which makes the least direct gap 4.24 eV, as in HSE06. The band gap in HSE06 is 4.18 eV, and without phonons nothing is absorbed between the two.", "The transition across r²SCAN+rVV10's least direct gap, at a point near k = (0, 0.5, 0), is weak: its Kane energy 2|p|²/m is 0.11 eV, as a mean over polarisations. The first transition at that point whose mean Kane energy is 1 eV or more lies 1.63 eV higher.", "The polarisations' onsets lie close together: their spread, from where one reaches 1 per μm to where all do, is 0.06 eV.", "Up to 11 eV, the mean ε₂, smoothed by 0.1 eV, has 5 peaks, of which the lowest in energy and the most prominent are 0.50 at 4.4 eV, 5.0 at 6.0 eV, 4.3 at 6.4 eV and 1.9 at 8.0 eV.", "The remaining notes are on the crystal's structure and ground state.", "Its volume ends 7% smaller than in the measured structure from which it began. The calculation leaves out thermal and zero-point expansion."]}, "run_times": {"this_property": ["HSE06 single point with band energies (50 atoms, 12 k-points, bands at 6 k-points): 48 s on 16 vCPUs (Intel Xeon).", "r²SCAN+rVV10 single point with independent-particle optics (50 atoms, 40 k-points, 193 bands, k·p interpolation between the k-points): 47 s on 16 vCPUs (Intel Xeon).", "r²SCAN+rVV10 single point with independent-particle optics (50 atoms, 40 k-points, 1 k-point for the optics, 69 empty bands): 55 s on 16 vCPUs (Intel Xeon).", "Together these used 40 vCPU-minutes."]}}